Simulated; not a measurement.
{"formula": "NdPtAl", "space_group": "Pnma", "property": "plasma frequency and Fermi velocity", "method": {"name": "r²SCAN", "program": "Our DFT code and BoltzTraP2 26.3.1", "known_error": "In our tests on 28 metals, its plasma frequencies missed the measured ones by 13% in the median and were mostly too high, most of all in the magnets Fe and FeSn, at 1.7 and 2.6 times the measured."}, "notes": ["BoltzTraP2 interpolated the bands from 2484 irreducible k-points. The sums over the Fermi surface are at 300 K, without spin–orbit coupling. The plasma frequency is Drude's, unscreened. All electrons are taken to have one mean free path λ, which isn't calculated. Correlations that make electrons heavier are left out.", "The remaining notes are on the crystal's structure and ground state.", "Nd is calculated as trivalent, with its 4f electrons held in the core, so their moment and levels are left out. Its PAW file is pslibrary's, regenerated with an added f projector that was set by agreement with VASP.", "The ground state's values with spin–orbit coupling are our DFT code's without it, plus the changes that VASP finds in r²SCAN, since our DFT code can't add it with our PAW files that hold 4f electrons in the core."], "caution": "The crystal's structure or ground state is in some doubt; see the notes after the results.", "values": {"plasma_frequency_eV": 3.22, "rms_fermi_velocity_1e5_m_per_s": 3.69, "resistivity_times_mean_free_path_1e-16_ohm_m2": 20.0, "lowest_plasma_frequency_eV": 2.59, "highest_plasma_frequency_eV": 3.62, "resistivity_times_mean_free_path_along_best_axis_1e-16_ohm_m2": 17.3, "resistivity_times_mean_free_path_along_worst_axis_1e-16_ohm_m2": 25.4}, "structure": {"cell": {"a": 7.159, "b": 4.493, "c": 7.804}, "sites": [["Nd", "4c", 0.0305, 0.25, 0.1809], ["Pt", "4c", 0.2831, 0.25, 0.8869], ["Al", "4c", 0.1427, 0.25, 0.5664]], "relaxed_in": "r²SCAN", "starting_structure": "a calculated one from the Materials Project"}, "ground_state": {"method": "r²SCAN", "program": "our DFT code", "energy_above_hull_meV_per_atom": 0, "magnetic_order_without_4f_moments": "none"}, "notes_on_the_results": {"notes": ["The plasma frequency is 3.62 eV along b, 3.36 along a and 2.59 along c, with a root mean square of 3.22. On their own k-mesh, these sums have 0.61 states per eV and atom at the Fermi level.", "The resistivity times λ is 17.3 × 10⁻¹⁶ Ω m² along b, 19.0 along a and 25.4 along c, with a harmonic mean of 20.0.", "The remaining notes are on the crystal's structure and ground state.", "Learned potentials relaxed some other structures of this formula and put them higher, and DFT didn't calculate them, so one may still be lower."]}, "run_times": {"this_property": ["Our DFT code, r²SCAN single point with band energies, 10 runs (12 atoms, 200 k-points): from 10 s (bands at 69 k-points) to 92 s (bands at 1,242 k-points) on 16 vCPUs (AMD EPYC), summing to 4.8 min.", "BoltzTraP2, band interpolation and Boltzmann transport, 5 runs (12 atoms, 8 bands): from 3 s (69 irreducible k-points) to 49 s (2,484 irreducible k-points) on 4 vCPUs (AMD EPYC), summing to 73 s.", "Together these used 81 vCPU-minutes."]}}